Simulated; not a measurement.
{"property": "segregation of a dopant, solute or vacancy to a planar fault", "host": "Cu", "host_structure": "fcc", "fault": "extrinsic stacking fault on (1 1 1)", "guest": "Mo on a site of Cu", "series": ["Guests on sites of Cu at the extrinsic stacking fault on (1 1 1) in fcc Cu"], "definition": "A segregation energy is that of the cell with the guest at a site, less that with it at the reference, 12.4 Å from the fault's middle. A negative one means that the fault binds the guest.", "method": "r²SCAN, with plane waves and PAW, in a fixed periodic cell of 156 sites, in which the faults lie 27 Å apart and the guest 8.8 Å from its images. The learned potential PET-MAD, which knows no charge, relaxed 15 starts, with the guest or its neighbours pushed off each site. r²SCAN relaxed every atom, from each ideal site, keeping each start's symmetry. The plane waves faded out smoothly about a cutoff of 450 eV, with Gaussian smearing of 0.2 eV, and energies are taken to zero width. It was relaxed on 4×4×1 k-points, and its energy is on 7×7×2. The DFT code's search for lower electronic states ran on each final structure, on the coarser mesh, and included magnetic ones. PBEsol and RPBE repeated the main sites as single points on r²SCAN's structures, at 360 and 360 eV. The structures were scaled by 0.997 for PBEsol and 1.027 for RPBE, which brings the pure host to that functional's own volume. There is no spin–orbit coupling, and no vibration or temperature. Neighbours are listed out to 3.08 Å, or to 1.22 times the nearest one's distance if that is more.", "known_errors": "No segregation energy has been checked directly. The changes that they imply in an intrinsic fault's energy missed their check against four measured alloys of Cu and Ag, with 5 to 10% of solute: all fell, as measured, but the median error was 75% (8 mJ/m²), and the three of Cu fell too far. Wider or longer cells, or denser k-meshes, moved the energies of ten substitutional solutes in nonmagnetic elemental metals by 0.005 eV (5%) on average, and at most by 0.02. Larger cells weren't tried in compounds. A search with three times the starts and no symmetry changed one of 13 cases drawn at random, none of them an interstitial, by over 0.01 eV. That was Ni in TiN, by 0.06, which can leave its site in several directions. A metal's expansion is an estimate, corrected by the finer mesh's stress and a guessed stiffness, and can differ by 0.05 Å from its relaxed structure's.", "segregation_energy_on_the_site_nearest_the_fault's_middle_eV": {"r2SCAN": 0.007, "PBEsol": 0.01, "RPBE": 0.011}, "agreement": "A method is within 0.01 of zero, so the sign is unsure. They span 0.004, or 43% of their mean size.", "lowest_site_near_the_fault": {"height_ang": -4.14, "segregation_energy_eV": {"r2SCAN": -0.005, "PBEsol": -0.003, "RPBE": -0.001}}, "sites": [{"height_ang": 0.0, "segregation_energy_eV": {"r2SCAN": 0.007, "PBEsol": 0.01, "RPBE": 0.011}, "r2SCAN": {"without_the_guest": {"stacking": "cubic", "neighbours_ang": "12 Cu at 2.529", "bader_charge_e": 0.0}, "neighbours_ang": "6 Cu at 2.566, 6 Cu at 2.578", "move_off_the_site_ang": 0.0, "bader_charge_e": 0.57, "segregation_on_the_coarser_mesh_eV": 0.025}}, {"height_ang": -2.07, "segregation_energy_eV": {"r2SCAN": 0.059, "PBEsol": 0.049, "RPBE": 0.051}, "r2SCAN": {"without_the_guest": {"stacking": "hexagonal", "neighbours_ang": "12 Cu at 2.530", "bader_charge_e": 0.0}, "neighbours_ang": "6 Cu at 2.566, 6 Cu at 2.585", "move_off_the_site_ang": 0.0, "bader_charge_e": 0.57, "segregation_on_the_coarser_mesh_eV": 0.079}}, {"height_ang": -4.14, "segregation_energy_eV": {"r2SCAN": -0.005, "PBEsol": -0.003, "RPBE": -0.001}, "r2SCAN": {"without_the_guest": {"stacking": "cubic", "neighbours_ang": "9 Cu at 2.528, 3 Cu at 2.532", "bader_charge_e": 0.0}, "neighbours_ang": "6 Cu at 2.567, 6 Cu at 2.576", "move_off_the_site_ang": 0.0, "bader_charge_e": 0.57, "segregation_on_the_coarser_mesh_eV": 0.002}}, {"height_ang": -10.33, "segregation_energy_eV": {"r2SCAN": -0.001}, "r2SCAN": {"without_the_guest": {"stacking": "cubic", "neighbours_ang": "12 Cu at 2.528", "bader_charge_e": 0.0}, "neighbours_ang": "6 Cu at 2.567, 6 Cu at 2.576", "move_off_the_site_ang": 0.0, "bader_charge_e": 0.56, "segregation_on_the_coarser_mesh_eV": -0.007}}, {"height_ang": -12.39, "role": "the reference", "stands_at_eV": 0.0, "r2SCAN": {"without_the_guest": {"stacking": "cubic", "neighbours_ang": "12 Cu at 2.528", "bader_charge_e": 0.0}, "neighbours_ang": "6 Cu at 2.567, 6 Cu at 2.576", "move_off_the_site_ang": 0.0, "bader_charge_e": 0.56}}], "change_in_the_fault's_energy_for_each_percent_of_those_sites_mJ_per_m2": {"about": "It's an estimate for dilute guests spread at random, with no segregation. One part sums the energies on the 5 atomic planes of Cu nearest the fault, and is uncertain by about 0.7, from the reference alone. The other is from the fault's own stress, as each per cent changes the lattice by +0.163%, taken as alike along all axes.", "r2SCAN": 3.9, "its_parts": {"from_the_sites": 3.3, "from_the_lattice": 0.5}}, "relaxation_volume_at_the_reference_from_the_cell's_pressure_r2SCAN_ang3": 5.6, "clean_fault_r2SCAN": {"energy_mJ_per_m2": 52.7, "expansion_along_the_normal_ang": 0.01, "volume_for_each_site_ang3": 11.43}, "perfect_crystal_r2SCAN": {"space_group": "Fm-3m (225)", "unstrained_cell_to_which_the_indices_refer": {"a_ang": 3.576, "b_ang": 3.576, "c_ang": 3.576, "alpha": 90.0, "beta": 90.0, "gamma": 90.0}, "bulk_modulus_at_fixed_shape_and_sites_GPa": 162}, "structures_r2SCAN": {"about": "The atoms are those nearest the guest, in Å from it, with z along the fault's normal.", "cell_ang": [[7.585, -4.379, 0.0], [0.0, 8.759, 0.0], [0.0, 0.0, 26.848]], "at_a_height_of_0.0_ang": ["Mo 0.000 0.000 0.000", "Cu 1.283 2.222 0.000", "Cu 2.566 0.000 0.000", "Cu -1.283 -2.222 0.000", "Cu 1.283 -2.222 0.000", "Cu -2.566 0.000 0.000", "Cu -1.283 2.222 0.000", "Cu -1.285 -0.742 -2.108", "Cu 0.000 1.484 -2.108", "Cu -1.285 0.742 2.108", "Cu 1.285 -0.742 -2.108", "Cu 0.000 -1.484 2.108", "Cu 1.285 0.742 2.108", "Cu -2.523 -1.456 2.074", "Cu 2.523 1.456 -2.074", "Cu 2.523 -1.456 2.074", "Cu 0.000 -2.913 -2.074", "Cu 0.000 2.913 2.074", "Cu -2.523 1.456 -2.074", "Cu 0.000 0.000 -4.153", "Cu 0.000 0.000 4.153", "Cu 3.793 2.190 0.000", "Cu 0.000 4.379 0.000", "Cu 3.793 -2.190 0.000", "Cu -1.264 3.659 -2.075", "Cu -2.537 2.924 2.075", "Cu 2.537 -2.924 -2.075", "Cu 1.264 -3.659 2.075"], "at_the_reference": ["Mo 0.000 0.000 0.000", "Cu 1.284 2.223 0.000", "Cu 2.567 0.000 0.000", "Cu -1.284 -2.223 0.000", "Cu 1.284 -2.223 0.000", "Cu -2.567 0.000 0.000", "Cu -1.283 2.223 0.000", "Cu 1.285 0.742 -2.106", "Cu -1.285 -0.742 2.106", "Cu 1.285 -0.742 2.106", "Cu 0.000 -1.484 -2.106", "Cu 0.000 1.484 2.106", "Cu -1.285 0.742 -2.106", "Cu 2.521 1.456 2.067", "Cu -2.522 -1.456 -2.067", "Cu 0.000 -2.912 2.067", "Cu 2.522 -1.456 -2.067", "Cu -2.521 1.456 2.067", "Cu 0.000 2.912 -2.067", "Cu 3.792 2.190 0.000", "Cu 0.000 -4.379 0.000", "Cu -3.792 2.190 0.000", "Cu 2.539 -2.925 2.074", "Cu -1.263 3.661 2.074", "Cu 1.263 -3.661 -2.074", "Cu -2.539 2.925 -2.074", "Cu 1.264 0.730 4.149", "Cu 0.000 -1.460 4.149", "Cu -1.264 0.730 4.149", "Cu -1.264 -0.730 -4.150"]}, "run_times": ["r²SCAN relaxation of the perfect crystal, in the DFT code (1 atoms): 12 s on 8 vCPUs (AMD EPYC).", "r²SCAN relaxation of a fault, with single points of it and of the perfect crystal, in the DFT code (13 atoms): 270 s on 16 vCPUs (AMD EPYC).", "a search of a guest's sites and forms on the learned potential PET-MAD (156 atoms): 63 s on 16 vCPUs (AMD EPYC).", "r²SCAN runs of the wide cell without a guest, in the DFT code, 2 runs (156 atoms): 142 to 492 s each on 16 vCPUs (Intel Xeon, Intel Xeon 6975P-C).", "r²SCAN relaxation and single point of a guest at one site, in the DFT code, 5 runs (156 atoms): 2,753 to 6,682 s each on 16 vCPUs (AMD EPYC 9755, Intel Xeon 6975P-C, Intel Xeon Platinum 8488C).", "PBEsol search for the perfect crystal's volume, in the DFT code (1 atoms): 4 s on 8 vCPUs (AMD EPYC).", "PBEsol single points on r²SCAN's structures, in the DFT code, 4 runs (156 atoms): 528 to 2,086 s each on 16 vCPUs (AMD EPYC, Intel Xeon, Intel Xeon 6975P-C).", "RPBE search for the perfect crystal's volume, in the DFT code (1 atoms): 6 s on 8 vCPUs (AMD EPYC).", "RPBE single points on r²SCAN's structures, in the DFT code, 4 runs (156 atoms): 711 to 962 s each on 16 vCPUs (AMD EPYC 9755, Intel Xeon 6975P-C)."]}